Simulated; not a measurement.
{"formula": "CsF", "space_group": "Fm-3m", "property": "an insulator's gap by GW with its levels iterated, and r²SCAN's screening held", "method": {"name": "evGW₀, starting from the crystal as relaxed in r²SCAN", "program": "VASP 6.6.1; our DFT code", "as_run": ["evGW₀, by VASP on top of our DFT code's G₀W₀, on the structure that r²SCAN relaxed in our DFT code, without spin–orbit coupling or phonons. The levels in G are iterated, while the orbitals and the screening stay r²SCAN's."], "by_quantity": ["band gap, least direct gap: evGW₀"], "in_general": "The quasiparticle levels are put back into the Green's function until they reproduce themselves, while the orbitals and the screening stay r²SCAN's. That suits s and p semiconductors, and fails where r²SCAN's bands are poor. Spin–orbit coupling and phonons are left out. On nine simple solids it missed measured gaps, with phonons' effect removed, by 0.1 eV on average and 0.4 at worst. Our DFT code calculates the first step and VASP the further cycles. Our own scripts extrapolate the first step in plane waves and k-points, add the cycles' change, and interpolate onto denser bands."}, "notes": ["evGW₀, by VASP on top of our DFT code's G₀W₀, on the structure that r²SCAN relaxed in our DFT code, without spin–orbit coupling or phonons. The levels in G are iterated, while the orbitals and the screening stay r²SCAN's.", "Convergence: the first step is our DFT code's, extrapolated in its k-mesh and basis. What the cycles add to it is VASP's, on 64 k-points with the screening cut off at 100 eV. The numerical error is about ±0.11 eV, its largest part from the first step's extrapolations."], "values": {"band_gap_by_evGW₀_in_eV": 9.55, "least_direct_gap_by_evGW₀_in_eV": 9.96}, "structure": {"cell": {"a": 6.012}, "sites": [["Cs", "4a", 0, 0, 0], ["F", "4b", 0.5, 0.5, 0.5]], "relaxed_in": "r²SCAN", "starting_structure": "a measured one from the Crystallography Open Database"}, "notes_on_the_results": {"notes": ["Band gap by evGW₀: 9.55 eV, indirect, from X to Γ. The least direct gap is 9.96 eV, at X.", "Between the two edge states r²SCAN gives a gap of 6.14 eV, one step of GW from it gives 9.06 and evGW₀ gives 9.55.", "One step keeps only the share Z of the correction, 0.79 at the top and 0.89 at the bottom, and iterating the levels restores part of the rest."], "on_the_method": {"caveats": ["The numerical error is about ±0.11 eV, its largest part from the first step's extrapolations."], "uncertainty_of_the_calculation": {"band gap": "0.11 eV"}}}, "run_times": {"this_calculation": ["Our DFT code, G₀W₀@r²SCAN quasiparticle energies with their ground state, 6 runs (2 atoms): from 3 s (2×2×2 k-mesh, 131 bands, 100 eV screening cutoff) to 5.7 min (2×2×2 k-mesh, 1,821 bands, 600 eV screening cutoff) on 4 vCPUs (Intel Xeon), summing to 7.5 min."]}}